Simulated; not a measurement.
{"formula": "Ag5Al7", "space_group": "Amm2", "property": "relaxed structure and formation energy", "method": {"name": "r²SCAN", "program": "dft", "known_error": "On alloys and other crystals with few anions or none in our tests, it missed measured formation enthalpies by 0.05 eV per atom and volumes by 1.5% on average. Its competing phases and elements may have used any of our builds. Put on one zero, their energies agreed within 0.13 meV per atom in nine of ten, but about one magnetic run in fifty ended in another state."}, "notes": ["A learned potential took the relaxation's first steps, and DFT finished it. No distortion of lower symmetry was looked for, except any that an order of spins or orbitals brings, so the crystal may be unstable against one.", "The hull is built from a list of measured and predicted phases of these elements, in the same method. Most of those were relaxed by a learned potential and then loosely by DFT, which in a few left the potential's cell as it was.", "In our tests the cohesive energies of 22 transition metals missed by 0.4 eV per atom on average, and a compound carries its elements' errors in proportion.", "The states at the Fermi level are averaged over about 0.1 eV.", "A label such as Ag1 counts that element's sites, in the structure's order.", "The formation energy is relative to fcc Ag and fcc Al.", "Our list of phases has no other structure of this formula, so none was compared."], "values": {"formation_energy_eV_per_atom": 0.0, "energy_above_hull_meV_per_atom": 36, "cohesive_energy_eV_per_atom": 3.29, "band_gap_eV": 0.0, "states_at_fermi_level_per_eV_per_atom": 0.29, "unenhanced_sommerfeld_coefficient_mJ_per_K2_per_mol_of_atoms": 0.69, "density_g_per_cm3": 6.14, "volume_Å3_per_atom": 16.4, "magnetic_order": "none", "dimensions_of_bonding": 3, "is_polar": true, "nearest_neighbours_Å": {"Ag–Al": 2.7, "Al–Al": 2.78}, "neighbours": {"Ag1": "5 Al at 2.78 Å and 7 Ag (1 at 2.85, 4 at 2.91 and 2 at 3.01 Å) [cuboctahedron]", "Ag2": "11 Al at 2.70 to 3.01 Å and 1 Ag at 2.85 Å [cuboctahedron]", "Ag3 and Ag4": "6 Al at 2.71 to 2.82 Å and 6 Ag at 2.91 to 3.02 Å [cuboctahedron]", "Al1": "6 Ag (1 at 2.70, 4 at 2.77 and 1 at 2.81 Å) and 6 Al (4 at 2.90 and 2 at 3.01 Å) [cuboctahedron]", "Al2": "3 Ag (1 at 2.71 and 2 at 3.01 Å) and 9 Al (5 at 2.79 and 4 at 2.88 Å) [cuboctahedron]", "Al3": "5 Ag at 2.78 Å and 7 Al (1 at 2.79, 4 at 2.86 and 2 at 3.01 Å) [cuboctahedron]", "Al4": "3 Ag (1 at 2.72 and 2 at 2.78 Å) and 9 Al at 2.78 to 3.07 Å [cuboctahedron]", "Al5": "5 Al at 2.78 to 3.05 Å and 7 Ag at 2.78 to 2.91 Å [cuboctahedron]"}, "lowest_mixture_of_other_formulas": [{"formula": "AgAl", "space_group": "Pmmn", "share_of_atoms": 0.833, "formation_energy_eV_per_atom": -0.043, "structure_is_from": "Alexandria"}, {"formula": "Al", "share_of_atoms": 0.167}], "energy_above_that_mixture_meV_per_atom": 36}, "structure": {"cell": {"a": 3.932, "b": 6.016, "c": 16.64}, "sites": [["Ag", "2a", 0, 0, 0], ["Ag", "2a", 0, 0, 0.1712], ["Ag", "2a", 0, 0, 0.5025], ["Ag", "4e", 0.5, 0.2489, 0.4085], ["Al", "2a", 0, 0, 0.3337], ["Al", "2a", 0, 0, 0.6651], ["Al", "2a", 0, 0, 0.8328], ["Al", "4e", 0.5, 0.2448, 0.745], ["Al", "4e", 0.5, 0.2465, 0.0782]], "relaxed_in": "r²SCAN", "before_relaxation": {"source": "a calculated one from the Alexandria database", "space_group": "Amm2", "cell": {"a": 3.934, "b": 6.168, "c": 16.78}, "sites": [["Ag", "2a", 0, 0, 0], ["Ag", "2a", 0, 0, 0.1715], ["Ag", "2a", 0, 0, 0.5026], ["Ag", "4e", 0.5, 0.2489, 0.4069], ["Al", "2a", 0, 0, 0.3326], ["Al", "2a", 0, 0, 0.6648], ["Al", "2a", 0, 0, 0.8319], ["Al", "4e", 0.5, 0.2417, 0.744], ["Al", "4e", 0.5, 0.2486, 0.078]]}}, "notes_on_the_results": {"notes": ["The relaxed crystal is itself among the listed phases, one from Alexandria.", "No lower state came from starting with parallel spins."]}, "run_times": {"relaxation_and_ground_state": ["The learned potential PET-MAD, first guess at the structure, which DFT may not use (12 atoms): 11 s on 4 vCPUs (AMD EPYC).", "r²SCAN single point, 5 runs (12 atoms): from 13 s (192 k-points, light settings) to 30 s (432 k-points) on 4 vCPUs (AMD EPYC), summing to 2.0 min.", "r²SCAN relaxation, 2 runs (12 atoms): 17 s (224 k-points, 9 steps) and 19 s (432 k-points, 6 steps) on 16 vCPUs (AMD EPYC).", "r²SCAN single point with band energies (12 atoms, 240 k-points, bands at 214 k-points): 14 s on 16 vCPUs (AMD EPYC).", "Together these used 22 vCPU-minutes."]}}